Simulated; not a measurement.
{"formula": "Ti3NbMn4", "space_group": "Pmmm", "property": "magnetic moments under pressure", "method": {"name": "r²SCAN, from cells of slightly less and more volume with the shape and atoms relaxed, at 0 K", "program": "dft", "known_error": "In our tests of r²SCAN on three strongly magnetic metals, the net moment's fall with pressure was within 12% of the measured one in two of them, but three times too small in YFe₂, and in 29 crystals whose d ln m/d ln V was 1 or more, another meta-GGA found no magnetic order in half, and typically differed by a factor of two in the rest."}, "notes": ["r²SCAN can give V, Cr or Mn moments that are too large, or that the real metal lacks, and may then make it far too soft. In one test, on ten metals in which a third or more of the atoms were of those elements and had at least 1 μB, three bulk moduli were 24 to 43% below the measured ones, and the rest within 18%.", "The remaining notes are on the crystal's structure and ground state.", "r²SCAN can give a metal moments that are too large, or that the real one lacks, and can choose the wrong order."], "structure": {"cell": {"a": 3.019, "b": 4.271, "c": 8.515}, "sites": [["Ti", "1a", 0, 0, 0], ["Ti", "2r", 0, 0.5, 0.2515], ["Nb", "1c", 0, 0, 0.5], ["Mn", "1f", 0.5, 0.5, 0], ["Mn", "1h", 0.5, 0.5, 0.5], ["Mn", "2s", 0.5, 0, 0.2469]], "relaxed_in": "r²SCAN", "starting_structure": "a calculated one from the Alexandria database"}, "values": {"log_moment_slope_with_log_volume": 4.6, "hydrostatic_bulk_modulus_GPa": 129}, "ground_state": {"method": "r²SCAN", "program": "dft", "energy_above_hull_meV_per_atom": 16, "magnetic_order": "ferrimagnetic"}, "notes_on_the_results": {"notes": ["With 2% less and more volume (steps of 0.02 in ln V), and the shape and atoms relaxed, in the same magnetic order, the pressure changes by +2.85 and −2.29 GPa, which is a bulk modulus of 129 GPa. Each 1% of volume changes a by 0.36%, b by 0.33% and c by 0.30%.", "The integral of the spin density's size, which is 1.14 μB per atom, changes by −8.53% when squeezed and by +9.86% when stretched, so d ln m/d ln V is 4.60. The net moment changes by −0.120 and +0.156 μB per formula unit."]}, "run_times": {"this_property": ["r²SCAN relaxation in a fixed cell, 8 runs (8 atoms, 800 k-points, spin-polarised): from 16 s (3 steps) to 50 s (4 steps) on 16 vCPUs, summing to 4.5 min."]}}